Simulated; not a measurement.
{"material": "amorphous Ge₀.₆Zr₀.₄O₂ on monolayer WS₂", "family": "amorphous insulators on monolayer channels", "design": {"channel": "WS2", "host": "Ge", "guest": "Zr", "share": 0.4, "nitrogen": 0}, "what": "one periodic stack of amorphous Ge₀.₆Zr₀.₄O₂ and monolayer WS₂, with two interfaces", "formula": "W12Zr16Ge24H8O84S24", "method": "A stack is periodic, with one perfect trigonal prismatic sheet of 12 formula units between the two faces of a film of the insulator. The film was melted and quenched alone by the learned potential PET-MAD, with every mass set to 25 u, and four hydrogens on each face, which extra anions balance (two H₂O in an oxide). Restraints kept it within 21 Å, the anions apart, and each hydrogen on an anion near its face. That potential, with D3's dispersion, laid the sheet on the film and set the stack's height. Then r²SCAN+rVV10 relaxed its atoms for up to about eight steps at Γ, and r²SCAN at one other k-point lined up the sheet and the film's middle by the potentials at their atoms. The insulator's edges are medians over 6 cells of the glass alone, which PET-MAD quenched and r²SCAN relaxed. They are from PBE0 with 1/ε∞ of exact exchange, in one snapshot of PET-MAD's zero-point and 300 K vibrations. The sheet is cut from the 2H crystal, as r²SCAN+rVV10 relaxes that. Its edges are the free sheet's in HSE06, each moved as spin–orbit coupling moves r²SCAN's. The code is our DFT code, but for the crystal, the spin–orbit shifts and the glass's ε∞, which are VASP's.", "check_against_measurements": {"summary": "This method failed its check, against 20 barriers for holes by photoemission on MoS₂ and WS₂ of one or more layers. A change of insulator was 1.31 eV off (root mean square), where 0.5 was allowed and predicting no change gives 1.28. The values were 1.0 eV off, and the worst, one each of TiO₂ and ZnO, 2.5 eV. Three changes of channel on silica were 0.95 eV off, against 0.57. Six conduction edges by internal photoemission were from 0.4 eV too low to 1.4 eV too high. These figures are from before hydrogen was tethered to the anions in the melt. The channel's gap, which the barrier for electrons subtracts, is unchecked, as are the density, the permittivity and the bonds.", "properties": {}}, "caveats": ["The barriers rest on the dipoles of the film's faces, which the potential and the assumed amount of hydrogen set, and the standard errors leave that out. The potential feels no long-range field, and nothing keeps a film unpolarised. So a stack's barriers are for the film's middle, between faces whose own can differ by 2 eV. An insulator that is grown on a sheet may meet it quite differently, and its screening of the sheet's gap isn't included.", "A stack has a gap if r²SCAN gives it over 0.3 eV at its one k-point. The others are averaged in, and the mean is unsound if they are the majority.", "By our own rule, a cell is partly crystallised if its cations' strongest Bragg peak is over half a perfect crystal's. Glassy ones have 0.15 to 0.4 of it, and some lie between.", "The hybrid's gaps of these glasses can miss those of real films by about 2 eV either way. Silica's is 9.9 eV against a measured 8.9 (Afanas'ev and Stesmans, 2000).", "The quick quench leaves defects in some films, such as molecules of water, or silicon with under four anions."], "this_stack": {"electron_barrier_ev": 0.881, "hole_barrier_ev": 3.366, "r2scan_gap_at_one_k_point_ev": 2.182}, "mean_of_all_stacks": {"electron_barrier_ev": 1.035, "hole_barrier_ev": 3.21, "percent_with_a_gap": 93.75}, "partly_crystallised": false, "strongest_bragg_peak_of_the_cations": 0.221, "closest_pair_across_without_hydrogen": {"atoms": "S–O", "angstrom": 2.89}, "hydrogens_on_no_anion": 0, "oxygens_with_two_or_more_hydrogens": 0, "quench_ps": 14.1, "structure_from_learned_potential": {"lattice_angstrom": [[10.97, 0.0, 0.0], [-5.485, 9.5, 0.0], [0.0, 0.0, 26.578]], "sites_fractional": [["W", 0.1682, 0.6772, 0.0481], ["S", 0.8352, 0.3448, 0.9896], ["S", 0.8338, 0.3442, 0.107], ["W", 0.3348, 0.0114, 0.0474], ["S", 0.0017, 0.6765, 0.9896], ["S", 0.002, 0.678, 0.1069], ["W", 0.1675, 0.1772, 0.0477], ["S", 0.8337, 0.8439, 0.9898], ["S", 0.8348, 0.8441, 0.1069], ["W", 0.334, 0.5102, 0.0481], ["S", 0.0007, 0.1776, 0.9893], ["S", 0.0015, 0.1773, 0.107], ["W", 0.5017, 0.8441, 0.0477], ["S", 0.1662, 0.5086, 0.9902], ["S", 0.1681, 0.5112, 0.107], ["W", 0.5012, 0.3445, 0.0478], ["S", 0.1673, 0.0103, 0.9889], ["S", 0.1684, 0.0108, 0.1063], ["W", 0.6672, 0.677, 0.0483], ["S", 0.3346, 0.3445, 0.989], ["S", 0.3345, 0.3439, 0.1065], ["W", 0.8347, 0.011, 0.0483], ["S", 0.5003, 0.6767, 0.9893], ["S", 0.5002, 0.6776, 0.1068], ["W", 0.6682, 0.1777, 0.048], ["S", 0.3347, 0.8441, 0.9894], ["S", 0.3361, 0.8465, 0.1056], ["W", 0.8342, 0.5108, 0.0484], ["S", 0.502, 0.178, 0.989], ["S", 0.5008, 0.1776, 0.1063], ["W", 0.0011, 0.8437, 0.0481], ["S", 0.6686, 0.5118, 0.9896], ["S", 0.667, 0.5102, 0.1069], ["W", 0.0007, 0.3432, 0.0486], ["S", 0.6683, 0.011, 0.9892], ["S", 0.6672, 0.011, 0.1067], ["Ge", 0.9304, 0.4829, 0.3194], ["O", 0.2956, 0.3127, 0.6704], ["O", 0.1256, 0.3709, 0.4477], ["Zr", 0.1947, 0.3896, 0.7071], ["O", 0.0361, 0.7996, 0.7895], ["Ge", 0.1629, 0.7495, 0.5372], ["O", 0.6056, 0.1172, 0.3228], ["O", 0.2448, 0.8148, 0.732], ["O", 0.9641, 0.8271, 0.8867], ["O", 0.2808, 0.4768, 0.545], ["Zr", 0.8244, 0.2269, 0.6698], ["O", 0.3187, 0.8747, 0.5032], ["O", 0.5919, 0.5945, 0.5146], ["Ge", 0.0567, 0.0188, 0.4382], ["Zr", 0.3644, 0.799, 0.4356], ["Zr", 0.3256, 0.0734, 0.5314], ["O", 0.7321, 0.6339, 0.6777], ["O", 0.2019, 0.1788, 0.5812], ["O", 0.4161, 0.5699, 0.7043], ["O", 0.6934, 0.0533, 0.5059], ["O", 0.5055, 0.3199, 0.3087], ["O", 0.4923, 0.1429, 0.4802], ["O", 0.5134, 0.2025, 0.7976], ["O", 0.0557, 0.7301, 0.6578], ["O", 0.5538, 0.9716, 0.7526], ["O", 0.9402, 0.0868, 0.4522], ["O", 0.8901, 0.5588, 0.7345], ["O", 0.558, 0.1825, 0.2268], ["Ge", 0.2284, 0.9114, 0.3455], ["O", 0.0042, 0.3885, 0.3427], ["O", 0.4419, 0.3056, 0.5384], ["O", 0.8085, 0.6164, 0.5829], ["Zr", 0.2602, 0.9457, 0.6567], ["O", 0.1486, 0.0871, 0.8385], ["Ge", 0.1024, 0.9146, 0.8427], ["O", 0.8384, 0.0919, 0.359], ["Zr", 0.9456, 0.7546, 0.7186], ["O", 0.5189, 0.7925, 0.5671], ["Zr", 0.2551, 0.5354, 0.849], ["O", 0.3935, 0.0901, 0.7058], ["O", 0.1923, 0.8122, 0.4028], ["Ge", 0.6354, 0.3679, 0.8217], ["O", 0.0136, 0.7432, 0.5095], ["O", 0.9057, 0.5677, 0.37], ["O", 0.6417, 0.5196, 0.795], ["O", 0.2218, 0.4096, 0.783], ["O", 0.9728, 0.3529, 0.7337], ["O", 0.7373, 0.8007, 0.8372], ["Ge", 0.0777, 0.5879, 0.6412], ["Zr", 0.7346, 0.9522, 0.7728], ["O", 0.2403, 0.8759, 0.8467], ["Ge", 0.5347, 0.1261, 0.7424], ["O", 0.3052, 0.6409, 0.3854], ["O", 0.1961, 0.577, 0.6825], ["O", 0.7841, 0.3936, 0.2809], ["Zr", 0.3625, 0.2734, 0.3635], ["O", 0.0876, 0.1771, 0.7369], ["O", 0.492, 0.5488, 0.3445], ["O", 0.2279, 0.3588, 0.3465], ["O", 0.8911, 0.4518, 0.6408], ["Ge", 0.5594, 0.8977, 0.6207], ["O", 0.3973, 0.6581, 0.4801], ["Ge", 0.6703, 0.1877, 0.4807], ["O", 0.9432, 0.0279, 0.6332], ["O", 0.8307, 0.9011, 0.5321], ["Ge", 0.9783, 0.035, 0.6982], ["Ge", 0.1927, 0.755, 0.7944], ["O", 0.1384, 0.6127, 0.5792], ["O", 0.4012, 0.8594, 0.6528], ["O", 0.6048, 0.3646, 0.64], ["O", 0.0426, 0.3021, 0.6439], ["O", 0.7974, 0.3726, 0.8176], ["O", 0.1783, 0.0543, 0.4848], ["O", 0.3068, 0.5951, 0.2796], ["Zr", 0.9797, 0.6727, 0.4325], ["Zr", 0.8166, 0.717, 0.5212], ["O", 0.5929, 0.3724, 0.8846], ["O", 0.0757, 0.5708, 0.8098], ["O", 0.0731, 0.8879, 0.3183], ["O", 0.4511, 0.5649, 0.8579], ["O", 0.4672, 0.354, 0.424], ["O", 0.9493, 0.8399, 0.4284], ["O", 0.3332, 0.7116, 0.796], ["Zr", 0.4054, 0.7566, 0.7235], ["O", 0.0489, 0.6197, 0.2792], ["O", 0.8638, 0.883, 0.7373], ["O", 0.2605, 0.7407, 0.2054], ["O", 0.8668, 0.0951, 0.8184], ["O", 0.6817, 0.0743, 0.6215], ["Ge", 0.928, 0.453, 0.772], ["Ge", 0.2304, 0.699, 0.2693], ["O", 0.3387, 0.0811, 0.3632], ["Zr", 0.076, 0.2135, 0.8164], ["Ge", 0.5663, 0.6308, 0.6657], ["O", 0.6056, 0.8093, 0.6686], ["O", 0.7785, 0.5828, 0.4623], ["O", 0.2548, 0.6657, 0.9001], ["Ge", 0.2168, 0.5092, 0.4874], ["O", 0.1378, 0.6184, 0.4791], ["O", 0.0928, 0.9558, 0.6909], ["O", 0.1188, 0.3435, 0.8734], ["Ge", 0.611, 0.2541, 0.2873], ["Ge", 0.855, 0.0601, 0.511], ["O", 0.1321, 0.1343, 0.3874], ["O", 0.5425, 0.938, 0.4051], ["O", 0.1975, 0.8912, 0.5797], ["Ge", 0.4616, 0.6184, 0.545], ["Zr", 0.0247, 0.2515, 0.3861], ["O", 0.7338, 0.3514, 0.5075], ["Ge", 0.7627, 0.5116, 0.6352], ["Ge", 0.6817, 0.0844, 0.3744], ["Ge", 0.5888, 0.6379, 0.8168], ["O", 0.7454, 0.2233, 0.4196], ["Zr", 0.5838, 0.4015, 0.4844], ["Ge", 0.0559, 0.1843, 0.5997], ["O", 0.5734, 0.7413, 0.7682], ["O", 0.6957, 0.2462, 0.716], ["O", 0.9617, 0.2022, 0.5496], ["Ge", 0.3277, 0.5434, 0.3399], ["Zr", 0.4066, 0.3029, 0.615], ["O", 0.5009, 0.5472, 0.6076], ["O", 0.8245, 0.0733, 0.7104], ["O", 0.316, 0.8543, 0.3046], ["O", 0.3896, 0.1102, 0.6078], ["H", 0.5328, 0.5479, 0.3125], ["H", 0.0193, 0.7939, 0.3047], ["H", 0.5133, 0.0816, 0.2294], ["H", 0.1979, 0.7717, 0.1931], ["H", 0.566, 0.285, 0.9018], ["H", 0.8112, 0.8045, 0.8592], ["H", 0.2636, 0.7573, 0.8949], ["H", 0.9772, 0.8804, 0.9173]]}, "structure_after_r2scan": {"lattice_angstrom": [[10.97, 0.0, 0.0], [-5.485, 9.5, 0.0], [0.0, 0.0, 26.578]], "sites_fractional": [["W", 0.1466, 0.6904, 0.0486], ["S", 0.8138, 0.3583, 0.9896], ["S", 0.8123, 0.3573, 0.108], ["W", 0.3134, 0.0257, 0.0477], ["S", 0.98, 0.6896, 0.9898], ["S", 0.9807, 0.6914, 0.1078], ["W", 0.1465, 0.1917, 0.0482], ["S", 0.8127, 0.8578, 0.9897], ["S", 0.8137, 0.8578, 0.1076], ["W", 0.3129, 0.5245, 0.0485], ["S", 0.9794, 0.1915, 0.9894], ["S", 0.9804, 0.1908, 0.1078], ["W", 0.4804, 0.8581, 0.0483], ["S", 0.1445, 0.5221, 0.9902], ["S", 0.1466, 0.5242, 0.1079], ["W", 0.4804, 0.3589, 0.0481], ["S", 0.1458, 0.0248, 0.989], ["S", 0.1471, 0.025, 0.1071], ["W", 0.6462, 0.6911, 0.0488], ["S", 0.3134, 0.3586, 0.989], ["S", 0.3135, 0.3579, 0.1073], ["W", 0.8137, 0.0249, 0.0487], ["S", 0.4799, 0.6911, 0.9894], ["S", 0.4794, 0.6914, 0.1076], ["W", 0.6468, 0.1915, 0.0484], ["S", 0.3131, 0.858, 0.9894], ["S", 0.3139, 0.8606, 0.1064], ["W", 0.8132, 0.5244, 0.0489], ["S", 0.4809, 0.1922, 0.9891], ["S", 0.4795, 0.1916, 0.107], ["W", 0.9801, 0.8574, 0.0485], ["S", 0.6478, 0.5262, 0.9896], ["S", 0.6461, 0.5244, 0.1078], ["W", 0.9794, 0.3572, 0.0491], ["S", 0.6473, 0.0248, 0.9894], ["S", 0.6465, 0.0248, 0.1075], ["Ge", 0.943, 0.4744, 0.319], ["O", 0.2974, 0.309, 0.6697], ["O", 0.1296, 0.3626, 0.4481], ["Zr", 0.1986, 0.3879, 0.707], ["O", 0.0388, 0.7975, 0.7885], ["Ge", 0.1682, 0.7426, 0.5382], ["O", 0.616, 0.11, 0.3213], ["O", 0.2493, 0.8141, 0.7309], ["O", 0.9673, 0.8297, 0.8848], ["O", 0.2868, 0.4729, 0.5444], ["Zr", 0.8269, 0.2236, 0.6692], ["O", 0.3242, 0.8653, 0.504], ["O", 0.5972, 0.5896, 0.5133], ["Ge", 0.0593, 0.0072, 0.4396], ["Zr", 0.37, 0.7946, 0.4357], ["Zr", 0.3316, 0.0664, 0.5317], ["O", 0.7354, 0.631, 0.6763], ["O", 0.2052, 0.181, 0.5799], ["O", 0.4196, 0.5682, 0.7027], ["O", 0.696, 0.0427, 0.5047], ["O", 0.5205, 0.3205, 0.3123], ["O", 0.496, 0.1316, 0.4803], ["O", 0.5179, 0.2034, 0.7971], ["O", 0.0573, 0.7268, 0.6571], ["O", 0.557, 0.9705, 0.7522], ["O", 0.9468, 0.0799, 0.4535], ["O", 0.8933, 0.5559, 0.7326], ["O", 0.5519, 0.184, 0.2286], ["Ge", 0.2329, 0.9009, 0.3449], ["O", 0.0142, 0.3774, 0.3421], ["O", 0.4457, 0.2976, 0.5382], ["O", 0.8103, 0.6108, 0.5811], ["Zr", 0.263, 0.9421, 0.6575], ["O", 0.1548, 0.0879, 0.8366], ["Ge", 0.1066, 0.9148, 0.8413], ["O", 0.8436, 0.0816, 0.3606], ["Zr", 0.9473, 0.7521, 0.7181], ["O", 0.5233, 0.7887, 0.5663], ["Zr", 0.2598, 0.5353, 0.8487], ["O", 0.3974, 0.0888, 0.7055], ["O", 0.1974, 0.8099, 0.4043], ["Ge", 0.6406, 0.3689, 0.8212], ["O", 0.0191, 0.7353, 0.5107], ["O", 0.9223, 0.56, 0.3706], ["O", 0.6494, 0.5213, 0.7935], ["O", 0.2266, 0.4094, 0.7823], ["O", 0.9756, 0.3498, 0.7334], ["O", 0.7391, 0.8006, 0.8369], ["Ge", 0.0794, 0.5838, 0.6418], ["Zr", 0.7377, 0.951, 0.7727], ["O", 0.2451, 0.8772, 0.8447], ["Ge", 0.5382, 0.1248, 0.7424], ["O", 0.3006, 0.6297, 0.3876], ["O", 0.1979, 0.5744, 0.6832], ["O", 0.7941, 0.3861, 0.282], ["Zr", 0.3702, 0.2643, 0.3643], ["O", 0.0901, 0.1755, 0.7362], ["O", 0.4965, 0.5434, 0.3528], ["O", 0.2357, 0.3488, 0.3491], ["O", 0.8936, 0.4479, 0.6401], ["Ge", 0.5633, 0.8942, 0.6199], ["O", 0.4028, 0.6526, 0.4796], ["Ge", 0.6741, 0.1789, 0.4806], ["O", 0.9481, 0.0267, 0.6328], ["O", 0.8354, 0.8953, 0.5334], ["Ge", 0.981, 0.0325, 0.698], ["Ge", 0.1968, 0.7542, 0.7934], ["O", 0.1432, 0.6064, 0.5802], ["O", 0.406, 0.8571, 0.6522], ["O", 0.608, 0.3613, 0.6391], ["O", 0.0458, 0.3019, 0.6435], ["O", 0.8019, 0.3728, 0.8169], ["O", 0.1828, 0.044, 0.4854], ["O", 0.3159, 0.5826, 0.2827], ["Zr", 0.9882, 0.6622, 0.4337], ["Zr", 0.8227, 0.7128, 0.5188], ["O", 0.5986, 0.3765, 0.8838], ["O", 0.0797, 0.5701, 0.8083], ["O", 0.076, 0.8732, 0.3178], ["O", 0.4546, 0.562, 0.856], ["O", 0.4701, 0.3399, 0.4261], ["O", 0.9473, 0.8274, 0.4332], ["O", 0.3369, 0.7104, 0.7945], ["Zr", 0.4095, 0.7546, 0.7229], ["O", 0.0609, 0.6098, 0.2783], ["O", 0.8666, 0.8807, 0.7371], ["O", 0.2886, 0.7292, 0.2067], ["O", 0.8718, 0.0935, 0.8175], ["O", 0.6851, 0.0711, 0.6203], ["Ge", 0.9316, 0.4517, 0.7709], ["Ge", 0.2433, 0.6888, 0.2695], ["O", 0.345, 0.0723, 0.3602], ["Zr", 0.0803, 0.2135, 0.8159], ["Ge", 0.5706, 0.629, 0.6648], ["O", 0.6113, 0.8075, 0.6676], ["O", 0.7854, 0.5716, 0.4621], ["O", 0.2648, 0.6715, 0.8973], ["Ge", 0.2222, 0.5033, 0.4866], ["O", 0.1402, 0.6094, 0.4795], ["O", 0.0952, 0.9532, 0.6904], ["O", 0.1205, 0.344, 0.8722], ["Ge", 0.6186, 0.2499, 0.2885], ["Ge", 0.8585, 0.0531, 0.5117], ["O", 0.135, 0.1194, 0.3881], ["O", 0.5473, 0.9311, 0.4045], ["O", 0.2049, 0.8862, 0.58], ["Ge", 0.4678, 0.6148, 0.5443], ["Zr", 0.0313, 0.2405, 0.3866], ["O", 0.7374, 0.3403, 0.5094], ["Ge", 0.7659, 0.5085, 0.6341], ["Ge", 0.6875, 0.0774, 0.3742], ["Ge", 0.5936, 0.6371, 0.8157], ["O", 0.7484, 0.2163, 0.4194], ["Zr", 0.5904, 0.3944, 0.4853], ["Ge", 0.0593, 0.1842, 0.5997], ["O", 0.5775, 0.7393, 0.7667], ["O", 0.6988, 0.244, 0.7151], ["O", 0.9617, 0.1977, 0.5497], ["Ge", 0.3318, 0.5341, 0.3436], ["Zr", 0.4088, 0.2999, 0.6145], ["O", 0.5048, 0.5445, 0.6067], ["O", 0.8266, 0.07, 0.7096], ["O", 0.3224, 0.8405, 0.307], ["O", 0.39, 0.107, 0.6086], ["H", 0.557, 0.5688, 0.3238], ["H", 0.0299, 0.782, 0.3015], ["H", 0.583, 0.1201, 0.2174], ["H", 0.2584, 0.7912, 0.1929], ["H", 0.5505, 0.285, 0.8997], ["H", 0.8137, 0.8058, 0.859], ["H", 0.2765, 0.7645, 0.8967], ["H", 0.9857, 0.8819, 0.9159]]}, "definitions": "The barrier for holes is the channel's valence edge less the insulator's, and that for electrons is the insulator's conduction edge less the channel's. By our own rule, the glass's valence edge passes over one filled level for every 20 anions, which in oxides usually puts it 0.2 to 0.7 eV under the highest, and with nitrogen can put it further. Its conduction edge passes over up to as many empty levels that are spread over fewer than ten atoms.", "run_times": ["r²SCAN and HSE06 on the channel in our DFT code, 2 runs (3 to 12 atoms): 22 to 28 s each on 16 vCPUs (AMD EPYC, Intel Xeon).", "melt, quench and vibrations of the glass with PET-MAD, 6 runs (105 atoms): 1,312 to 3,438 s each on 4 vCPUs (AMD EPYC, Intel Xeon).", "r²SCAN relaxation of the glass in our DFT code, 6 runs (105 atoms): 125 to 722 s each on 16 vCPUs (AMD EPYC, Intel Xeon).", "levels of the glass in our DFT code, once with HSE06 and twice with dielectric-dependent PBE0, 6 runs (105 atoms): 249 to 643 s each on 16 vCPUs (AMD EPYC, Intel Xeon).", "melt and quench of the film with PET-MAD, 16 runs (132 atoms): 806 to 3,617 s each on 4 vCPUs (AMD EPYC, Intel Xeon).", "relaxation of the sheet on the film with PET-MAD and D3, 16 runs (168 atoms): 382 to 946 s each on 4 vCPUs (AMD EPYC, Intel Xeon).", "r²SCAN+rVV10 relaxation of the stack in our DFT code, 16 runs (168 atoms): 64 to 128 s each on 16 vCPUs (AMD EPYC, Intel Xeon)."]}